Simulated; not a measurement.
{"formula": "ScPd4Au", "space_group": "Cmmm", "property": "optical response and colour of a metal", "method": {"name": "r²SCAN", "program": "dft", "known_error": "In our tests on 21 metals, its reflectance near 633 nm missed the measured one by 4 percentage points in the median, but by 19 to 28 in copper, TiN and AuAl₂, and in an earlier test by 38 in VN."}, "notes": ["The spectrum is that of independent particles, without local fields or spin–orbit coupling. The free electrons' damping isn't calculated, but taken as 0.1 eV. The transitions between bands are smeared by 0.1 eV, and their lifetimes, which would smooth peaks and dips, are left out.", "A reflectance is a flat surface's at normal incidence, and the colour is that of its mirror reflection in daylight. They and ε are means over polarisations. The film is free-standing and has that mean ε, and the sunlight is AM1.5G. The sphere is far smaller than the wavelength, and a value for a range is a mean over photon energy. The dip is the lowest clear local minimum from 390 to 750 nm, and its place is only rough.", "The lowest plasmon is taken as the first energy at which ε₁ rises through zero with an ε₂ under 2, or under 5 if that zero is sharp."], "structure": {"cell": {"a": 4.049, "b": 11.578, "c": 4.061}, "sites": [["Sc", "2a", 0, 0, 0], ["Pd", "4i", 0, 0.3354, 0], ["Pd", "4j", 0, 0.168, 0.5], ["Au", "2c", 0.5, 0, 0.5]], "relaxed_in": "r²SCAN", "starting_structure": "a calculated one from the Alexandria database"}, "values": {"unscreened_plasma_energy_of_free_electrons_eV": 4.3, "least_unscreened_plasma_energy_over_polarisations_eV": 4.05, "polarisation_of_plasmon_and_onset": "along c", "lowest_plasmon_eV": null, "interband_onset_eV": null, "reflectance_percent": {"450 nm": 57, "550 nm": 57, "633 nm": 54, "650 nm": 53}, "permittivity_at_633_nm": {"ε1": 6.1, "ε2": 24}, "dip_in_reflectance": {"wavelength_nm": 700, "reflectance_percent": 53}, "interband_ε2": {"0.5 eV": 42, "0.75 eV": 35, "1 eV": 34, "1.25 eV": 29, "1.5 eV": 25, "2 eV": 24, "3 eV": 16, "5 eV": 6.5}, "colour_CIELAB": {"L*": 80, "a*": -3, "b*": -1, "C*": 3}, "sunlight_absorbed_by_an_opaque_piece_percent": 41, "daylight_through_a_10_nm_film_percent": 16, "width_of_hyperbolic_range_eV": 0.0, "absorption_of_a_small_sphere_in_water_um2_per_um3": {"400 to 700 nm": 12, "700 to 1350 nm": 5.0}, "mean_interband_ε2_from_800_to_2500_nm": 32}, "ground_state": {"method": "r²SCAN", "program": "dft", "energy_above_hull_meV_per_atom": 17, "magnetic_order": "none"}, "notes_on_the_results": {"notes": ["The free electrons' plasma energy is 4.30 eV (4.3 along a, 4.1 along b and 4.5 along c). The plasmon is given for light polarised along c, where the crystal conducts best. That polarisation's ε₁ first rises through zero at 1.70 eV, but with an ε₂ of 18 that is too damped to count as a plasmon. That polarisation has no plasmon up to 24 eV.", "Up to 8 eV, the mean ε₂ of the transitions between bands has a local peak of 27 at 2.3 eV. For light polarised along c, the ε₂ of the transitions between bands is already over 1 at 0.3 eV, the lowest energy that is looked at, so no onset is given.", "At 633 nm, depending on the polarisation, it reflects 55% along a, 55% along b and 51% along c, a contrast of 4 points.", "The absorption of a small sphere of it in water has no strong, clear peak between 0.5 and 5 eV, but rises to 81 μm² per μm³ by 5 eV. The sphere's plasmon needs ε₁ near −3.5 and a small ε₂.", "From 0.69 eV to 1.70 eV, ε₁ is negative for one polarisation and positive for another, and that is the widest of several such stretches. But to count as hyperbolic it has to be larger in size than ε₂ in both, and no such range is 0.05 eV wide. Within that stretch it comes nearest at 1.20 eV, where ε is 3.8 + 32i along a, 7.8 + 32i along b and −9.2 + 31i along c."]}, "run_times": {"this_property": ["r²SCAN single point with independent-particle optics (6 atoms, 648 k-points, 324-point k-mesh for the optics, 107 bands, k·p interpolation between the k-points): 82 s on 4 vCPUs (AMD EPYC)."]}}